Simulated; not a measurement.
{"formula": "YbFe2O4", "space_group": "R-3m", "property": "sound speeds, the Debye temperature, and rough estimates of the thermal conductivity", "method": {"name": "Christoffel's equation for sound, starting from the crystal as relaxed in RPBE", "program": "dft", "run_in": "RPBE", "by_quantity": ["Debye temperature, longitudinal speed of sound, transverse speed of sound: RPBE, from the elastic constants"], "in_general": "The elastic constants, from strained cells in the ground state's own method, give the speeds and the Debye temperature. Cahill's model gives the conductivity of a glass, and Slack's formula a rough one for the crystal, with no scattering calculated and the anharmonicity guessed from Poisson's ratio. In our test on 51 measured crystals, with r²SCAN's elastic constants, Slack's was typically off by a factor of 2.6, either way. The ground state's own program gives the stresses. Our own scripts fit the elastic constants to them, and apply the published formulas.", "caveats": ["The ground state's runs didn't search the filling of the open d or f shell, so a state of lower energy, perhaps with a gap, may have been missed."]}, "values": {"longitudinal_sound_speed_of_a_polycrystal_in_km/s": 5.46, "shear_sound_speed_of_a_polycrystal_in_km/s": 2.71, "Debye_mean_of_the_sound_speeds_in_km/s": 3.03, "highest_sound_speed_in_any_direction_in_km/s": 5.7, "lowest_sound_speed_in_any_direction_in_km/s": 2.36, "acoustic_impedance_of_a_polycrystal_in_MRayl": 35.0, "Debye_temperature_from_the_elastic_constants_in_K": 385, "least_lattice_thermal_conductivity_at_300_K_by_Cahill's_model_in_W/(m_K)": 0.97, "lattice_thermal_conductivity_at_300_K_by_Slack's_formula_in_W/(m_K)": null}, "structure": {"cell": {"a": 3.487, "c": 25.725}, "sites": [["Yb", "3a", 0, 0, 0], ["Fe", "6c", 0, 0, 0.2152], ["O", "6c", 0, 0, 0.1299], ["O", "6c", 0, 0, 0.2892]], "relaxed_in": "RPBE", "starting_structure": "a measured one from the Crystallography Open Database"}, "notes_on_the_results": {"notes": ["Sound, from the elastic constants by the DFT code's RPBE: in a polycrystal 5.46 km/s lengthwise and 2.71 in shear, from a bulk modulus of 128 GPa, a shear modulus of 47.1 GPa and a density of 6.41 g/cm³. Its acoustic impedance is 35.0 MRayl.", "The three waves' speeds in km/s are 5.26, 3.07 and 2.62 along a; 5.39, 3.06 and 3.06 along c. Over all directions they range from 2.36 to 5.70.", "Debye temperature: 385 K, from a mean speed of 3.03 km/s, which is over the single crystal's directions and weights the slowest waves most.", "Cahill's model gives 0.97 W/(m K) at 300 K for the conductivity that its lattice would have as a glass, which is roughly the least that it could have.", "In RPBE it is a metal, whose electrons carry and scatter heat, so Slack's estimate is left out."]}, "run_times": {"this_calculation": ["RPBE relaxation in a fixed cell for the elastic constants, 9 runs (14 atoms, 1,352 k-points, spin-polarised): from 11 min (10 steps) to 23 min (9 steps) on 16 vCPUs (AMD EPYC), summing to 2.5 h.", "RPBE relaxation in a fixed cell for the elastic constants, with its SCF unconverged, 4 runs (14 atoms, 1,352 k-points, spin-polarised): 4.2 to 9.3 min each on 16 vCPUs (AMD EPYC), summing to 25 min.", "Together these used 46 vCPU-hours."]}}